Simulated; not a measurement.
{"formula": "ZrTe4Cl6", "space_group": "P-1", "property": "Bader charges", "method": {"name": "r²SCAN+rVV10, with Bader's analysis of the density", "program": "our DFT code", "known_error": "In our tests on over 100 crystals, our DFT code's and VASP's mean charges of an element differed by 0.01 e in the median, and by about 0.3 e at most, in perchlorates, where our DFT code's match a calculation with all the electrons."}, "notes": ["Sites are numbered by element in the order of the structure's list, and are given only where an element's atoms differ by 0.05 e or more.", "A Bader charge is not an oxidation state: in a salt it's usually smaller, and in an alloy it also counts how the atoms share the space.", "Our own script averages the atoms' charges, and gives any maximum of the density on a bond between two like atoms of a non-metal or metalloid to those atoms.", "The values leave out spin–orbit coupling."], "caution": "The crystal's structure or ground state is in some doubt; see the notes after the results.", "structure": {"cell": {"a": 6.741, "b": 7.246, "c": 7.792, "alpha": 81.72, "beta": 75.76, "gamma": 73.26}, "sites": [["Zr", "1a", 0, 0, 0], ["Te", "2i", 0.3044, 0.4128, 0.4161], ["Te", "2i", 0.4879, 0.31, 0.6995], ["Cl", "2i", 0.2042, 0.0319, 0.6886], ["Cl", "2i", 0.2383, 0.1309, 0.1101], ["Cl", "2i", 0.227, 0.6663, 0.0388]], "relaxed_in": "r²SCAN+rVV10", "starting_structure": "a calculated one from the Open Quantum Materials Database"}, "values": {"mean_charges_e": {"Zr": 2.45, "Te": 0.38, "Cl": -0.66}, "charges_of_unlike_sites_e": {"Te1": 0.29, "Te2": 0.47}, "mean_basin_volumes_Å3": {"Zr": 11.7, "Te": 35.6, "Cl": 31.9}}, "ground_state": {"method": "r²SCAN+rVV10", "program": "our DFT code", "energy_above_hull_meV_per_atom": 8, "magnetic_order": "none"}, "notes_on_the_results": {"notes": ["The remaining notes are on the crystal's structure and ground state.", "In our tests on crystals of molecules, so narrow a gap in r²SCAN+rVV10 was typically 25 to 40% narrower than HSE06's."]}, "run_times": {"this_property": ["Our DFT code, r²SCAN+rVV10 single point with Bader charges (11 atoms, 120 k-points): 25 s on 16 vCPUs (Intel Xeon)."]}}